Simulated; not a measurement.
{"formula": "BaZn2Al2", "space_group": "I4/mmm", "property": "Bader charges", "method": {"name": "r²SCAN, with Bader's analysis of the density", "program": "our DFT code", "known_error": "In our tests on over 100 crystals, our DFT code's and VASP's mean charges of an element differed by 0.01 e in the median, and by about 0.3 e at most, in perchlorates, where our DFT code's match a calculation with all the electrons."}, "notes": ["A Bader charge is not an oxidation state: in a salt it's usually smaller, and in an alloy it also counts how the atoms share the space.", "Our own script averages the atoms' charges, and gives any maximum of the density on a bond between two like atoms of a non-metal or metalloid to those atoms.", "Electrons between the atoms, as in an electride, count as an atom's unless the density has a maximum there."], "caution": "The crystal's structure or ground state is in some doubt; see the notes after the results.", "values": {"mean_charges_e": {"Ba": 1.18, "Zn": -0.73, "Al": 0.15}, "mean_basin_volumes_Å3": {"Ba": 26.6, "Zn": 23.2, "Al": 20.5}}, "structure": {"cell": {"a": 4.584, "c": 10.847}, "sites": [["Ba", "2a", 0, 0, 0], ["Zn", "4d", 0, 0.5, 0.25], ["Al", "4e", 0, 0, 0.3728]], "relaxed_in": "r²SCAN", "starting_structure": "a calculated one from the Open Quantum Materials Database"}, "ground_state": {"method": "r²SCAN", "program": "our DFT code", "energy_above_hull_meV_per_atom": 52, "magnetic_order": "none"}, "notes_on_the_results": {"notes": ["The remaining notes are on the crystal's structure and ground state.", "Another structure of this formula, one built by analogy with a form of CaZn₂Al₂, in space group I4/mmm too but with its atoms arranged differently, lies 48 meV per atom below the crystal."]}, "run_times": {"this_property": ["Our DFT code, r²SCAN single point with Bader charges (5 atoms, 864 k-points): 10 s on 4 vCPUs (AMD EPYC)."]}}